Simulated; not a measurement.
{"formula": "GeO2", "space_group": "P4_12_12", "property": "point defect", "of": {"defect": "Si on Ge's site"}, "method": {"name": "HSE06 supercell at one k-point, with the atoms held where r²SCAN left them after a search in PBEsol, and corrected for its size", "program": "VASP 6.6.1, with our DFT code for the band gap and the permittivities, and pydefect 0.10.1 for the correction"}, "notes": ["Charges from +2 to −2 were calculated, in a supercell of 48 atoms whose images lie 10.0 Å apart. There, at one mean-value k-point, away from Γ, VASP relaxed 16 defect structures with PBEsol, and then, with r²SCAN, the best at each charge that the defect held. A relaxation stops, often at its first step in the second functional, once it is predicted to gain under 4 meV more in the first or 8 meV in the second, and that gain is counted. One that runs out of steps may have up to 50 meV left. The size correction (after Kumagai and Oba) uses a static permittivity of 4.7 to 5.7 by axis.", "An electron that might trap itself beside it wasn't sought.", "The remaining notes are on the crystal's structure and ground state.", "The gap in r²SCAN is typically 20 to 30% too narrow, by our tests."], "caution": "Some of these results are doubtful; see the notes after them.", "structure": {"cell": {"a": 4.98, "c": 7.11}, "sites": [["Ge", "4a", 0.1742, 0.1742, 0], ["O", "8b", 0.1671, 0.7742, 0.4573]], "relaxed_in": "r²SCAN", "starting_structure": "a calculated one from the Materials Project"}, "values": {"stable_charges": null, "transition_levels": null}, "ground_state": {"method": "r²SCAN", "program": "our DFT code", "energy_above_hull_meV_per_atom": 72, "magnetic_order": "none"}, "notes_on_the_results": {"notes": ["VASP then ran HSE06 on two of the defect's structures and on the perfect cell, with the atoms held. Those are the states that were stable in r²SCAN or might become so, and the hybrid hasn't tested any other charge. The valence-band top is the perfect cell's highest level, moved by r²SCAN's step from its k-point to the true top, and the gap of 5.4 eV is HSE06's by our DFT code.", "Its levels in HSE06 aren't settled, since the study in r²SCAN, with self-interaction taken out, traps a hole on it, and the hybrid binds it less than that study does, and by under 0.6 eV if at all, on a structure from that study.", "Counting from the valence-band top, the study from r²SCAN's energies, in the same gap, has (+1/0) at 0.79 eV. That study's energy at a charge of +1 isn't plain r²SCAN's, whose self-interaction tends to spread a carrier. The trapped hole's energy is taken from its orbital, as calculated in the same structure without that carrier. Not all of that study's levels are settled.", "These further numbers aren't settled. By HSE06's own states, at +1 and 0, (+1/0) lies 0.15 eV inside the valence band, and the charge is 0 throughout the gap.", "The remaining notes are on the crystal's structure and ground state.", "The crystal lies 72 meV per atom above another structure of this formula, one from the Materials Project in space group P4_2/mnm."], "on_the_method": {"known_error": "This sort of defect wasn't checked systematically, but donors' levels deeper than 0.1 eV were 0.3 eV from measured ones on average, and anion vacancies' 0.5 eV."}}, "run_times": {"this_property": ["Our DFT code, r²SCAN single point (12 atoms, 64 k-points): 4 s on 4 vCPUs (AMD EPYC 9R45).", "Our DFT code, HSE06 single point (12 atoms, 32 k-points): 11 s on 16 vCPUs (AMD EPYC).", "Our DFT code, r²SCAN single point with band energies (12 atoms, 108 k-points, bands at 4 k-points): 6 s on 4 vCPUs (Intel Xeon 6975P-C).", "Our DFT code, r²SCAN DFPT Γ-point phonons, permittivity and Born charges with their ground state (12 atoms, 64 k-points, further k-points of its own for the field's response): 24 s on 16 vCPUs (AMD EPYC).", "pydefect, finite-size charge corrections, 19 runs: 2 to 3 s each on 4 vCPUs (AMD EPYC), summing to 54 s.", "Its runs, timed or not, include those on the perfect crystal, and the semilocal search for the defect's structures."]}}